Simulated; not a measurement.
{"formula": "Ca2Pd3ZnAl4", "space_group": "P-4m2", "property": "Bader charges", "method": {"name": "r²SCAN, with Bader's analysis of the density", "program": "our DFT code", "known_error": "In our tests on over 100 crystals, our DFT code's and VASP's mean charges of an element differed by 0.01 e in the median, and by about 0.3 e at most, in perchlorates, where our DFT code's match a calculation with all the electrons."}, "notes": ["Sites are numbered by element in the order of the structure's list, and are given only where an element's atoms differ by 0.05 e or more.", "A Bader charge is not an oxidation state: in a salt it's usually smaller, and in an alloy it also counts how the atoms share the space.", "Our own script averages the atoms' charges, and gives any maximum of the density on a bond between two like atoms of a non-metal or metalloid to those atoms.", "Electrons between the atoms, as in an electride, count as an atom's unless the density has a maximum there."], "structure": {"cell": {"a": 4.3, "c": 10.28}, "sites": [["Ca", "2g", 0, 0.5, 0.2454], ["Pd", "1a", 0, 0, 0], ["Pd", "2g", 0, 0.5, 0.6297], ["Zn", "1b", 0.5, 0.5, 0], ["Al", "1c", 0.5, 0.5, 0.5], ["Al", "1d", 0, 0, 0.5], ["Al", "2g", 0, 0.5, 0.8712]], "relaxed_in": "r²SCAN", "starting_structure": "a calculated one from the Alexandria database"}, "values": {"mean_charges_e": {"Ca": 1.42, "Pd": -2.43, "Zn": -0.95, "Al": 1.35}, "charges_of_unlike_sites_e": {"Pd1": -1.87, "Pd2": -2.71, "Al1": 1.49, "Al2": 1.49, "Al3": 1.21}, "mean_basin_volumes_Å3": {"Ca": 14.1, "Pd": 32.0, "Zn": 21.9, "Al": 11.0}}, "ground_state": {"method": "r²SCAN", "program": "our DFT code", "energy_above_hull_meV_per_atom": 75, "magnetic_order": "none"}, "run_times": {"this_property": ["Our DFT code, r²SCAN single point with Bader charges (10 atoms, 486 k-points): 49 s on 4 vCPUs (AMD EPYC)."]}}